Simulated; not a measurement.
{"formula": "BaSrGeO4", "space_group": "P2_1/m", "property": "band gap under pressure", "method": {"name": "r²SCAN, from cells of slightly less and more volume with the shape and atoms relaxed, at 0 K", "program": "dft", "known_error": "In our tests of r²SCAN on nine mostly stiff crystals without moments, the gap's dE/d ln V was on average 1.0 eV from the measured one and its dE/dP 7 meV per GPa, though a soft crystal's error per GPa can be many times that."}, "notes": ["The remaining notes are on the crystal's structure and ground state.", "The gap in r²SCAN is typically 20 to 30% too narrow, by our tests."], "caution": "The crystal's structure or ground state is in some doubt; see the notes after the results.", "values": {"gap_slope_with_pressure_meV_per_GPa": 98.3, "gap_slope_with_log_volume_eV": -5.26, "least_direct_gap_slope_with_log_volume_eV": -5.26, "hydrostatic_bulk_modulus_GPa": 53.5}, "structure": {"cell": {"a": 5.833, "b": 5.937, "c": 7.264, "beta": 109}, "sites": [["Ba", "2e", 0.203, 0.25, 0.427], ["Sr", "2e", 0.3057, 0.25, 0.9656], ["Ge", "2e", 0.7445, 0.25, 0.8094], ["O", "2e", 0.9167, 0.25, 0.0578], ["O", "2e", 0.9354, 0.25, 0.6645], ["O", "4f", 0.4571, 0.5188, 0.2414]], "relaxed_in": "r²SCAN", "starting_structure": "a calculated one from the Alexandria database"}, "ground_state": {"method": "r²SCAN", "program": "dft", "energy_above_hull_meV_per_atom": 62, "band_gap_eV": 4.51, "magnetic_order": "none"}, "notes_on_the_results": {"notes": ["With 2% less and more volume (steps of 0.02 in ln V), and the shape and atoms relaxed, the pressure changes by +1.11 and −1.04 GPa, which is a bulk modulus of 53.5 GPa. Each 1% of volume changes a by 0.42%, b by 0.48% and c by 0.03%, and the angles too.", "The r²SCAN gap changes by +106 meV when squeezed and by −105 meV when stretched, so dE/d ln V is −5.26 eV and dE/dP is 98.3 meV per GPa.", "The gap stays direct, so the least direct gap has nearly the same slope.", "The remaining notes are on the crystal's structure and ground state.", "The crystal lies 62 meV per atom above another structure of this formula, one built by analogy with a form of SrPbGeO₄, in space group P2_12_12_1."]}, "run_times": {"this_property": ["r²SCAN relaxation in a fixed cell, 9 runs (14 atoms, 160 k-points): from 13 s (4 steps) to 24 s (5 steps) on 16 vCPUs, summing to 2.6 min.", "r²SCAN single point with band energies, 3 runs (14 atoms, 40 k-points): from 13 s (bands at 46 k-points) to 20 s (bands at 50 k-points) on 4 vCPUs (AMD EPYC), summing to 53 s.", "Together these used 46 vCPU-minutes."]}}